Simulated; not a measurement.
{"formula": "CuAg2Zn3", "space_group": "Cmmm", "property": "relaxed structure and formation energy", "method": {"name": "r²SCAN", "program": "dft", "known_error": "On alloys and other crystals with few anions or none in our tests, it missed measured formation enthalpies by 0.05 eV per atom and volumes by 1.5% on average. Its competing phases and elements may have used any of our builds. Put on one zero, their energies agreed within 0.13 meV per atom in nine of ten, but about one magnetic run in fifty ended in another state."}, "notes": ["The hull is built from a list of measured and predicted phases of these elements, in the same method. Most of those were relaxed by a learned potential and then loosely by DFT, which in a few left the potential's cell as it was.", "In our tests the cohesive energies of 22 transition metals missed by 0.4 eV per atom on average, and a compound carries its elements' errors in proportion.", "The states at the Fermi level are averaged over about 0.1 eV.", "A label such as Ag1 counts that element's sites, in the structure's order.", "The formation energy is relative to fcc Cu, fcc Ag and hcp Zn.", "Our list of phases has no other structure of this formula, so none was compared."], "structure": {"cell": {"a": 4.289, "b": 12.916, "c": 6.287}, "sites": [["Cu", "4i", 0, 0.3421, 0], ["Ag", "2a", 0, 0, 0], ["Ag", "2d", 0, 0, 0.5], ["Ag", "4j", 0, 0.3348, 0.5], ["Zn", "4l", 0, 0.5, 0.2417], ["Zn", "8n", 0, 0.1765, 0.2223]], "relaxed_in": "r²SCAN", "before_relaxation": {"source": "a calculated one from the Alexandria database", "space_group": "Cmmm", "cell": {"a": 4.203, "b": 12.625, "c": 6.883}, "sites": [["Cu", "4i", 0, 0.3356, 0], ["Ag", "2a", 0, 0, 0], ["Ag", "2d", 0, 0, 0.5], ["Ag", "4j", 0, 0.3339, 0.5], ["Zn", "4l", 0, 0.5, 0.2407], ["Zn", "8n", 0, 0.1732, 0.229]]}}, "values": {"formation_energy_eV_per_atom": -0.044, "energy_above_hull_meV_per_atom": 35, "cohesive_energy_eV_per_atom": 2.39, "band_gap_eV": 0.0, "states_at_fermi_level_per_eV_per_atom": 0.22, "unenhanced_sommerfeld_coefficient_mJ_per_K2_per_mol_of_atoms": 0.51, "density_g_per_cm3": 9.07, "volume_Å3_per_atom": 14.51, "magnetic_order": "none", "dimensions_of_bonding": 3, "is_polar": false, "nearest_neighbours_Å": {"Cu–Zn": 2.54, "Ag–Zn": 2.63}, "neighbours": {"Cu": "8 Zn (2 at 2.54, 2 at 2.56 and 4 at 2.57 Å) and 2 Ag at 2.96 Å", "Ag1": "8 Zn (4 at 2.63 and 4 at 2.67 Å), 4 Cu at 2.96 Å and 2 Ag at 3.14 Å", "Ag2": "8 Zn (4 at 2.69 and 4 at 2.87 Å) and 6 Ag (4 at 3.03 and 2 at 3.14 Å)", "Ag3": "8 Zn (2 at 2.68, 2 at 2.69 and 4 at 2.77 Å) and 4 Ag (2 at 3.03 and 2 at 3.07 Å)", "Zn1": "2 Cu at 2.54 Å, 6 Ag (2 at 2.63, 2 at 2.68 and 2 at 2.69 Å) and 5 Zn (1 at 3.04 and 4 at 3.13 Å)", "Zn2": "3 Cu (1 at 2.56 and 2 at 2.57 Å), 5 Ag at 2.67 to 2.87 Å and 5 Zn (1 at 2.80, 2 at 2.86 and 2 at 3.13 Å)"}, "shortest_distances_of_other_pairs_Å": {"Cu–Cu": 3.2}, "lowest_mixture_of_other_formulas": [{"formula": "Cu5Zn8", "space_group": "I-43m", "share_of_atoms": 0.433, "formation_energy_eV_per_atom": -0.126, "structure_is_from": "the Materials Project"}, {"formula": "Ag2Zn", "space_group": "P-62m", "share_of_atoms": 0.35, "formation_energy_eV_per_atom": -0.038, "structure_is_from": "Alexandria"}, {"formula": "Ag6Zn7", "space_group": "R-3m", "share_of_atoms": 0.217, "formation_energy_eV_per_atom": -0.052, "structure_is_from": "Alexandria"}], "energy_above_that_mixture_meV_per_atom": 35}, "notes_on_the_results": {"notes": ["DFT reaches this structure both by itself and after a learned potential has taken the relaxation's first steps. No distortion of lower symmetry was looked for, except any that an order of spins or orbitals brings, so the crystal may be unstable against one.", "No lower state came from starting with parallel spins."]}, "run_times": {"relaxation_and_ground_state": ["The learned potential PET-MAD, first guess at the structure, which DFT may not use (12 atoms): 10 s on 4 vCPUs (AMD EPYC).", "r²SCAN single point, 6 runs (12 atoms): from 12 s (48 k-points, spin-polarised) to 25 s (480 k-points) on 4 vCPUs (AMD EPYC), summing to 1.8 min.", "r²SCAN relaxation, 3 runs (12 atoms): from 6 s (120 k-points, 4 steps) to 25 s (480 k-points, 7 steps) on 16 vCPUs (AMD EPYC), summing to 47 s.", "r²SCAN relaxation (12 atoms, 96 k-points, 8 steps): 26 s on 4 vCPUs (AMD EPYC).", "r²SCAN single point with band energies (12 atoms, 270 k-points, bands at 238 k-points): 16 s on 16 vCPUs (AMD EPYC).", "Together these used 26 vCPU-minutes."]}}